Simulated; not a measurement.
{"formula": "Sr2Pd2Ag", "space_group": "C2/c", "property": "orbital make-up of the electronic states", "method": {"name": "r²SCAN, with Löwdin's projections of the states", "program": "our DFT code", "known_error": "In our tests on 61 crystals, our DFT code and VASP agreed within 0.05 eV on a centre and 1 point on a share nine times in ten, but another choice of orbitals often changes a share by 10 to 60% of itself, and typically moves a centre by 0.1 eV, or by 0.3 for an early metal's d and 0.7 for a metal's p."}, "notes": ["Our DFT code projects the states on free atoms' orbitals, made orthogonal by Löwdin's method, and our own script averages over energy, so counts and shares are approximate.", "A shell's centre is the mean energy of the middle 80% of its filled states, over all its element's atoms, and its marks are the means around their 10% and 90% points. Its count includes its share of the bonds, so a formally empty shell has one too.", "Energies are from the Fermi level, and states are counted down to −12 eV. A shell may have gaps between its marks, so its centre is a mean and needn't be a level. Weight in a distant band can pull a mark far out, and the centre too.", "Densities of states are of both spins, and are converged to about 5%, except beside narrow peaks and in dips. Those at the Fermi level are averaged over about 0.1 eV, so beside a steep edge they take in its tail.", "The empty d shell of Sr is projected on for the shares, and not for the counts.", "The d shell of Sr is wide enough to take in part of the neighbours' states, so its weight at the Fermi level can be too high."], "caution": "Some of these results are doubtful; see the notes after them.", "structure": {"cell": {"a": 10.158, "b": 5.832, "c": 8.507, "beta": 104.6}, "sites": [["Sr", "8f", 0.1494, 0.1447, 0.1505], ["Pd", "8f", 0.1325, 0.3645, 0.5028], ["Ag", "4e", 0, 0.6516, 0.25]], "relaxed_in": "r²SCAN", "starting_structure": "a calculated one from the Open Quantum Materials Database"}, "values": {"filled_shells": {"Pd 4d": {"electrons_per_atom": 9.7, "centre_eV": -2.63, "lower_mark_eV": -3.8, "upper_mark_eV": -1.7}, "Ag 4d": {"electrons_per_atom": 9.9, "centre_eV": -4.89, "lower_mark_eV": -5.1, "upper_mark_eV": -3.6}}, "states_at_the_fermi_level_per_eV_per_atom": 0.29, "mean_states_per_eV_per_atom_in_ranges_from_the_fermi_level": {"−1.5 to 0 eV": 0.34, "−0.3 to 0 eV": 0.28, "0 to 0.3 eV": 0.34, "0 to 1.5 eV": 0.5}, "shares_at_the_fermi_level_percent": {"Sr 4d": 41, "Pd 4d": 13, "Ag 4d": 2, "the rest": 44}, "states_at_the_fermi_level_per_eV_per_atom_of_its_element": {"Sr 4d": 0.3, "Pd 4d": 0.091, "Ag 4d": 0.032}}, "ground_state": {"method": "r²SCAN", "program": "our DFT code", "energy_above_hull_meV_per_atom": 9, "magnetic_order": "none"}, "notes_on_the_results": {"notes": ["Within 1.5 eV of the Fermi level the density of states, per eV and atom and averaged over about 0.1 eV, is highest (0.67) at the lower end of that range. Within 1.5 eV of the Fermi level it is lowest (0.28) at −0.35 eV.", "The rest of the states lies in shells that aren't named, such as most elements' outer s, or in no orbital, as between the atoms. At the Fermi level it is so large that the named shells are a poor description. Most metals' empty p shells aren't projected on, so their neighbours' counts and shares take in part of that weight.", "The remaining notes are on the crystal's structure and ground state.", "The crystal lies 9 meV per atom above another structure of this formula, one built by analogy with a form of Ca₂Pd₂Ag, in space group Immm."]}, "run_times": {"this_property": ["Our DFT code, r²SCAN single point with density of states, 2 runs (10 atoms, 245 k-points, 1,568-point k-mesh for the density of states): 44 to 47 s each on 16 vCPUs (AMD EPYC).", "Of these, the runs added for the analysis of the shells (methods run: r²SCAN) used 12 vCPU-minutes.", "Of these, the runs added for the analysis of the Fermi level (methods run: r²SCAN) used 13 vCPU-minutes.", "A calculation may also rest on runs that weren't added for it."]}}